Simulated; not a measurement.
{"material": "amorphous Sr₀.₈Mg₀.₂O₁ on GaN", "family": "amorphous insulators on GaN and silicon carbide", "design": {"channel": "GaN", "host": "Sr", "guest": "Mg", "share": 0.2, "nitrogen": 0}, "what": "one periodic stack of amorphous Sr₀.₈Mg₀.₂O₁ and GaN(0001), with two interfaces", "formula": "Ga120Mg11Sr44H18N120O64", "method": "Quenched from the melt with the learned potential PET-MAD, and partly relaxed in r²SCAN with the channel's inner planes held. The barriers use this stack's line-up, HSE06 edges for the channel, and dielectric-dependent PBE0 edges for the vibrating glass. The channel is two mirrored halves, whose backs are capped with hydrogen and face each other across a gap.", "check_against_measurements": {"summary": "Barriers for holes were compared with 18 photoemission values from three groups, mostly of simple oxides on GaN. A change of insulator within one group's values was 0.63 eV off, against 1.03 eV for predicting no change, but among the metal oxides alone it was hardly better than predicting no change. Barriers for electrons failed the same check (1.6 eV off, no better than no change), and oxynitrides, the interface's own dipole and the other properties are unchecked.", "properties": {"barrier for holes": {"bar": "missed, with an error in a change of 0.63 eV, where 0.5 was allowed and predicting no change gives 1.03", "least_change_taken_as_resolved": "0.65 eV"}}, "failed": {"barrier for electrons": "an error in a change of 1.63 eV, against a bar of 0.50 and 1.60 for predicting no change"}}, "known_limit": "Against 12 measured cases on GaN and SiC, ten of this method's conduction edges were within about 0.8 eV, as often high as low. MgO's was about 3 eV too low, and that of an oxide of Al and Ti 1.5 eV too high. So a change in the barrier for electrons between insulators was no better than predicting none.", "caveats": ["By our own rule, a cell is partly crystallised if its cations' strongest Bragg peak is over half a perfect crystal's. Glassy ones have 0.15 to 0.4 of it, and some lie between.", "The hybrid's gaps of these glasses can miss those of real films by about 2 eV either way. Silica's is 9.9 eV against a measured 8.9 (Afanas'ev and Stesmans, 2000), and MgO's barriers on GaN are 2.3 eV for holes and 0.1 for electrons, against a measured 1.2 and 2.8 (Supardan and colleagues, 2019)."], "quench_ps": 13.8, "partly_crystallised": false, "strongest_bragg_peak_of_the_cations": 0.33, "barriers_ev": {"electrons": 1.362, "holes": 0.065}, "r2scan_gap_at_one_k_point_ev": 1.327, "largest_force_left_ev_angstrom": 0.264, "structure_from_learned_potential": {"lattice_angstrom": [[9.567, 5.524, 0.0], [-9.567, 5.524, 0.0], [0.0, 0.0, 51.864]], "sites_fractional": [["Ga", 0.0015, 0.5086, 0.5431], ["Ga", 0.1686, 0.835, 0.5304], ["Ga", 0.9995, 0.9868, 0.5411], ["Ga", 0.1751, 0.3344, 0.5425], ["Ga", 0.3356, 0.6671, 0.5415], ["Ga", 0.329, 0.1648, 0.5439], ["Ga", 0.5055, 0.5034, 0.5421], ["Ga", 0.6712, 0.8405, 0.5427], ["Ga", 0.5058, 0.9983, 0.5438], ["Ga", 0.6619, 0.33, 0.5407], ["Ga", 0.833, 0.6637, 0.5316], ["Ga", 0.8444, 0.1758, 0.5463], ["N", 0.1692, 0.6669, 0.5279], ["N", 0.3383, 0.0025, 0.5291], ["N", 0.1637, 0.1607, 0.5295], ["N", 0.3381, 0.5026, 0.5288], ["N", 0.5022, 0.834, 0.5292], ["N", 0.4946, 0.3314, 0.529], ["N", 0.6707, 0.6733, 0.5279], ["N", 0.8397, 0.0057, 0.5305], ["N", 0.672, 0.1651, 0.5303], ["N", 0.8322, 0.4959, 0.5279], ["N", 0.9997, 0.8283, 0.5245], ["N", 0.0071, 0.3418, 0.5309], ["Ga", 0.167, 0.6628, 0.4899], ["Ga", 0.3388, 0.0052, 0.4905], ["Ga", 0.1669, 0.1665, 0.4917], ["Ga", 0.3336, 0.4996, 0.4914], ["Ga", 0.5003, 0.8338, 0.4916], ["Ga", 0.4988, 0.3333, 0.4915], ["Ga", 0.6637, 0.6675, 0.49], ["Ga", 0.8339, 0.0018, 0.4923], ["Ga", 0.6684, 0.1656, 0.4922], ["Ga", 0.8333, 0.4964, 0.4899], ["Ga", 0.9994, 0.8349, 0.4875], ["Ga", 0.0005, 0.333, 0.4925], ["N", 0.0, 0.5, 0.4786], ["N", 0.1667, 0.8333, 0.4786], ["N", 0.0, 0.0, 0.4786], ["N", 0.1667, 0.3333, 0.4786], ["N", 0.3333, 0.6667, 0.4786], ["N", 0.3333, 0.1667, 0.4786], ["N", 0.5, 0.5, 0.4786], ["N", 0.6667, 0.8333, 0.4786], ["N", 0.5, 0.0, 0.4786], ["N", 0.6667, 0.3333, 0.4786], ["N", 0.8333, 0.6667, 0.4786], ["N", 0.8333, 0.1667, 0.4786], ["Ga", 0.0, 0.5, 0.4408], ["Ga", 0.1667, 0.8333, 0.4408], ["Ga", 0.0, 0.0, 0.4408], ["Ga", 0.1667, 0.3333, 0.4408], ["Ga", 0.3333, 0.6667, 0.4408], ["Ga", 0.3333, 0.1667, 0.4408], ["Ga", 0.5, 0.5, 0.4408], ["Ga", 0.6667, 0.8333, 0.4408], ["Ga", 0.5, 0.0, 0.4408], ["Ga", 0.6667, 0.3333, 0.4408], ["Ga", 0.8333, 0.6667, 0.4408], ["Ga", 0.8333, 0.1667, 0.4408], ["N", 0.1667, 0.6667, 0.4285], ["N", 0.3333, 1.0, 0.4285], ["N", 0.1667, 0.1667, 0.4285], ["N", 0.3333, 0.5, 0.4285], ["N", 0.5, 0.8333, 0.4285], ["N", 0.5, 0.3333, 0.4285], ["N", 0.6667, 0.6667, 0.4285], ["N", 0.8333, 1.0, 0.4285], ["N", 0.6667, 0.1667, 0.4285], ["N", 0.8333, 0.5, 0.4285], ["N", 0.0, 0.8333, 0.4285], ["N", 1.0, 0.3333, 0.4285], ["Ga", 0.1667, 0.6667, 0.3908], ["Ga", 0.3333, 1.0, 0.3908], ["Ga", 0.1667, 0.1667, 0.3908], ["Ga", 0.3333, 0.5, 0.3908], ["Ga", 0.5, 0.8333, 0.3908], ["Ga", 0.5, 0.3333, 0.3908], ["Ga", 0.6667, 0.6667, 0.3908], ["Ga", 0.8333, 1.0, 0.3908], ["Ga", 0.6667, 0.1667, 0.3908], ["Ga", 0.8333, 0.5, 0.3908], ["Ga", 0.0, 0.8333, 0.3908], ["Ga", 1.0, 0.3333, 0.3908], ["N", 0.0, 0.5, 0.3784], ["N", 0.1667, 0.8333, 0.3784], ["N", 0.0, 0.0, 0.3784], ["N", 0.1667, 0.3333, 0.3784], ["N", 0.3333, 0.6667, 0.3784], ["N", 0.3333, 0.1667, 0.3784], ["N", 0.5, 0.5, 0.3784], ["N", 0.6667, 0.8333, 0.3784], ["N", 0.5, 0.0, 0.3784], ["N", 0.6667, 0.3333, 0.3784], ["N", 0.8333, 0.6667, 0.3784], ["N", 0.8333, 0.1667, 0.3784], ["Ga", 0.0, 0.5, 0.3407], ["Ga", 0.1667, 0.8333, 0.3407], ["Ga", 0.0, 0.0, 0.3407], ["Ga", 0.1667, 0.3333, 0.3407], ["Ga", 0.3333, 0.6667, 0.3407], ["Ga", 0.3333, 0.1667, 0.3407], ["Ga", 0.5, 0.5, 0.3407], ["Ga", 0.6667, 0.8333, 0.3407], ["Ga", 0.5, 0.0, 0.3407], ["Ga", 0.6667, 0.3333, 0.3407], ["Ga", 0.8333, 0.6667, 0.3407], ["Ga", 0.8333, 0.1667, 0.3407], ["N", 0.1667, 0.6667, 0.3283], ["N", 0.3333, 1.0, 0.3283], ["N", 0.1667, 0.1667, 0.3283], ["N", 0.3333, 0.5, 0.3283], ["N", 0.5, 0.8333, 0.3283], ["N", 0.5, 0.3333, 0.3283], ["N", 0.6667, 0.6667, 0.3283], ["N", 0.8333, 1.0, 0.3283], ["N", 0.6667, 0.1667, 0.3283], ["N", 0.8333, 0.5, 0.3283], ["N", 0.0, 0.8333, 0.3283], ["N", 1.0, 0.3333, 0.3283], ["H", 0.3333, 1.0, 0.3087], ["H", 0.1667, 0.1667, 0.3087], ["H", 0.3333, 0.5, 0.3087], ["H", 0.5, 0.8333, 0.3087], ["H", 0.6667, 0.6667, 0.3087], ["H", 0.6667, 0.1667, 0.3087], ["H", 0.8333, 0.5, 0.3087], ["H", 0.0, 0.8333, 0.3087], ["H", 1.0, 0.3333, 0.3087], ["Ga", 0.0001, 0.5091, 0.9963], ["Ga", 0.1786, 0.84, 0.9969], ["Ga", 0.9933, 0.9912, 0.9963], ["Ga", 0.1637, 0.333, 0.0091], ["Ga", 0.3274, 0.6597, 0.9979], ["Ga", 0.3339, 0.1746, 0.9986], ["Ga", 0.5001, 0.4989, 0.9979], ["Ga", 0.6686, 0.842, 0.9968], ["Ga", 0.4993, 0.9978, 0.0087], ["Ga", 0.662, 0.33, 0.9995], ["Ga", 0.8335, 0.6676, 0.008], ["Ga", 0.8408, 0.1713, 0.9997], ["N", 0.1663, 0.6691, 0.0112], ["N", 0.3357, 0.0081, 0.013], ["N", 0.1591, 0.1607, 0.0119], ["N", 0.3357, 0.499, 0.0131], ["N", 0.4956, 0.8271, 0.0122], ["N", 0.5011, 0.3362, 0.0127], ["N", 0.6659, 0.6717, 0.0113], ["N", 0.8354, 0.0018, 0.0118], ["N", 0.6698, 0.1663, 0.0128], ["N", 0.8304, 0.497, 0.0125], ["N", 0.0067, 0.8335, 0.0118], ["N", 0.0012, 0.3443, 0.0131], ["Ga", 0.1663, 0.6668, 0.0488], ["Ga", 0.331, 0.0007, 0.0507], ["Ga", 0.1655, 0.163, 0.0503], ["Ga", 0.3363, 0.5024, 0.0508], ["Ga", 0.4996, 0.8297, 0.0504], ["Ga", 0.5001, 0.3338, 0.0497], ["Ga", 0.6641, 0.6673, 0.0501], ["Ga", 0.8339, 0.9998, 0.0491], ["Ga", 0.6692, 0.1688, 0.0509], ["Ga", 0.8335, 0.4976, 0.0505], ["Ga", 0.0038, 0.8361, 0.0501], ["Ga", 0.9979, 0.3352, 0.0509], ["N", 0.0, 0.5, 0.0624], ["N", 0.1667, 0.8333, 0.0624], ["N", 0.0, 0.0, 0.0624], ["N", 0.1667, 0.3333, 0.0624], ["N", 0.3333, 0.6667, 0.0624], ["N", 0.3333, 0.1667, 0.0624], ["N", 0.5, 0.5, 0.0624], ["N", 0.6667, 0.8333, 0.0624], ["N", 0.5, 0.0, 0.0624], ["N", 0.6667, 0.3333, 0.0624], ["N", 0.8333, 0.6667, 0.0624], ["N", 0.8333, 0.1667, 0.0624], ["Ga", 0.0, 0.5, 0.1002], ["Ga", 0.1667, 0.8333, 0.1002], ["Ga", 0.0, 0.0, 0.1002], ["Ga", 0.1667, 0.3333, 0.1002], ["Ga", 0.3333, 0.6667, 0.1002], ["Ga", 0.3333, 0.1667, 0.1002], ["Ga", 0.5, 0.5, 0.1002], ["Ga", 0.6667, 0.8333, 0.1002], ["Ga", 0.5, 0.0, 0.1002], ["Ga", 0.6667, 0.3333, 0.1002], ["Ga", 0.8333, 0.6667, 0.1002], ["Ga", 0.8333, 0.1667, 0.1002], ["N", 0.1667, 0.6667, 0.1125], ["N", 0.3333, 1.0, 0.1125], ["N", 0.1667, 0.1667, 0.1125], ["N", 0.3333, 0.5, 0.1125], ["N", 0.5, 0.8333, 0.1125], ["N", 0.5, 0.3333, 0.1125], ["N", 0.6667, 0.6667, 0.1125], ["N", 0.8333, 1.0, 0.1125], ["N", 0.6667, 0.1667, 0.1125], ["N", 0.8333, 0.5, 0.1125], ["N", 0.0, 0.8333, 0.1125], ["N", 1.0, 0.3333, 0.1125], ["Ga", 0.1667, 0.6667, 0.1502], ["Ga", 0.3333, 1.0, 0.1502], ["Ga", 0.1667, 0.1667, 0.1502], ["Ga", 0.3333, 0.5, 0.1502], ["Ga", 0.5, 0.8333, 0.1502], ["Ga", 0.5, 0.3333, 0.1502], ["Ga", 0.6667, 0.6667, 0.1502], ["Ga", 0.8333, 1.0, 0.1502], ["Ga", 0.6667, 0.1667, 0.1502], ["Ga", 0.8333, 0.5, 0.1502], ["Ga", 0.0, 0.8333, 0.1502], ["Ga", 1.0, 0.3333, 0.1502], ["N", 0.0, 0.5, 0.1626], ["N", 0.1667, 0.8333, 0.1626], ["N", 0.0, 0.0, 0.1626], ["N", 0.1667, 0.3333, 0.1626], ["N", 0.3333, 0.6667, 0.1626], ["N", 0.3333, 0.1667, 0.1626], ["N", 0.5, 0.5, 0.1626], ["N", 0.6667, 0.8333, 0.1626], ["N", 0.5, 0.0, 0.1626], ["N", 0.6667, 0.3333, 0.1626], ["N", 0.8333, 0.6667, 0.1626], ["N", 0.8333, 0.1667, 0.1626], ["Ga", 0.0, 0.5, 0.2003], ["Ga", 0.1667, 0.8333, 0.2003], ["Ga", 0.0, 0.0, 0.2003], ["Ga", 0.1667, 0.3333, 0.2003], ["Ga", 0.3333, 0.6667, 0.2003], ["Ga", 0.3333, 0.1667, 0.2003], ["Ga", 0.5, 0.5, 0.2003], ["Ga", 0.6667, 0.8333, 0.2003], ["Ga", 0.5, 0.0, 0.2003], ["Ga", 0.6667, 0.3333, 0.2003], ["Ga", 0.8333, 0.6667, 0.2003], ["Ga", 0.8333, 0.1667, 0.2003], ["N", 0.1667, 0.6667, 0.2126], ["N", 0.3333, 1.0, 0.2126], ["N", 0.1667, 0.1667, 0.2126], ["N", 0.3333, 0.5, 0.2126], ["N", 0.5, 0.8333, 0.2126], ["N", 0.5, 0.3333, 0.2126], ["N", 0.6667, 0.6667, 0.2126], ["N", 0.8333, 1.0, 0.2126], ["N", 0.6667, 0.1667, 0.2126], ["N", 0.8333, 0.5, 0.2126], ["N", 0.0, 0.8333, 0.2126], ["N", 1.0, 0.3333, 0.2126], ["H", 0.3333, 1.0, 0.2323], ["H", 0.1667, 0.1667, 0.2323], ["H", 0.3333, 0.5, 0.2323], ["H", 0.5, 0.8333, 0.2323], ["H", 0.6667, 0.6667, 0.2323], ["H", 0.6667, 0.1667, 0.2323], ["H", 0.8333, 0.5, 0.2323], ["H", 0.0, 0.8333, 0.2323], ["H", 1.0, 0.3333, 0.2323], ["O", 0.3239, 0.6717, 0.5771], ["Sr", 0.8034, 0.737, 0.5955], ["O", 0.311, 0.9591, 0.8547], ["O", 0.2358, 0.8749, 0.9637], ["O", 0.3337, 0.4725, 0.683], ["O", 0.1279, 0.4074, 0.7959], ["Sr", 0.8286, 0.4729, 0.8848], ["O", 0.006, 0.5594, 0.5772], ["O", 0.482, 0.6297, 0.6261], ["O", 0.6164, 0.5104, 0.6888], ["O", 0.8986, 0.8087, 0.6852], ["O", 0.0777, 0.7403, 0.7191], ["O", 0.2673, 0.6289, 0.7182], ["Sr", 0.8516, 0.0553, 0.935], ["Sr", 0.5049, 0.6583, 0.7105], ["Sr", 0.4535, 0.3862, 0.8894], ["O", 0.5146, 0.8574, 0.6821], ["O", 0.8728, 0.2023, 0.5819], ["Sr", 0.3451, 0.8802, 0.7136], ["O", 0.5383, 0.1766, 0.6883], ["O", 0.9703, 0.9428, 0.9625], ["Sr", 0.197, 0.693, 0.933], ["Sr", 0.0708, 0.8592, 0.8677], ["O", 0.0421, 0.7712, 0.9107], ["Sr", 0.7987, 0.6126, 0.7197], ["Sr", 0.3247, 0.4813, 0.8243], ["Sr", 0.6921, 0.6988, 0.6555], ["Sr", 0.426, 0.9384, 0.8163], ["Sr", 0.138, 0.4687, 0.5987], ["O", 0.0406, 0.6324, 0.782], ["O", 0.8585, 0.9251, 0.6269], ["Sr", 0.9016, 0.3845, 0.7721], ["Mg", 0.0586, 0.5547, 0.7164], ["O", 0.4995, 0.4387, 0.8075], ["Mg", 0.6364, 0.0616, 0.6813], ["O", 0.8117, 0.5846, 0.6316], ["O", 0.2298, 0.8169, 0.6363], ["Sr", 0.6741, 0.3709, 0.6592], ["O", 0.2116, 0.03, 0.691], ["Mg", 0.195, 0.3517, 0.6591], ["O", 0.6871, 0.247, 0.8012], ["Sr", 0.8105, 0.1712, 0.8277], ["O", 0.7858, 0.2581, 0.9138], ["Mg", 0.8294, 0.3373, 0.9479], ["Sr", 0.3393, 0.6754, 0.6549], ["O", 0.265, 0.3068, 0.8566], ["Sr", 0.6173, 0.1047, 0.7612], ["Sr", 0.235, 0.8304, 0.5909], ["O", 0.3038, 0.6124, 0.9645], ["Sr", 0.8697, 0.6865, 0.9429], ["O", 0.2192, 0.0792, 0.7952], ["Sr", 0.5051, 0.6865, 0.935], ["Sr", 0.4193, 0.372, 0.6074], ["O", 0.5254, 0.2351, 0.6249], ["Sr", 0.0067, 0.0358, 0.6638], ["Sr", 0.8042, 0.8614, 0.7721], ["O", 0.209, 0.3338, 0.5771], ["O", 0.9968, 0.9556, 0.7435], ["O", 0.0031, 0.9113, 0.5727], ["Mg", 0.0515, 0.8992, 0.7109], ["Sr", 0.0767, 0.1113, 0.5984], ["O", 0.3013, 0.5119, 0.9088], ["O", 0.918, 0.6467, 0.8484], ["Sr", 0.8162, 0.3933, 0.6048], ["Sr", 0.4829, 0.0532, 0.9461], ["O", 0.0387, 0.3907, 0.7361], ["Mg", 0.7149, 0.2908, 0.7114], ["O", 0.3188, 0.138, 0.5792], ["O", 0.882, 0.2162, 0.9663], ["O", 0.5438, 0.5473, 0.5758], ["O", 0.3246, 0.6992, 0.8275], ["Sr", 0.5713, 0.1342, 0.8843], ["Sr", 0.244, 0.6171, 0.7674], ["O", 0.7682, 0.1844, 0.6531], ["O", 0.0518, 0.2514, 0.6869], ["Sr", 0.0093, 0.6849, 0.6606], ["Sr", 0.0992, 0.3265, 0.8837], ["Sr", 0.3445, 0.0593, 0.6521], ["O", 0.3337, 0.2006, 0.9645], ["O", 0.6618, 0.8695, 0.9629], ["O", 0.308, 0.359, 0.7384], ["O", 0.5986, 0.3371, 0.8618], ["Sr", 0.1469, 0.8765, 0.7685], ["Mg", 0.5405, 0.3632, 0.9438], ["Sr", 0.7091, 0.4566, 0.8241], ["O", 0.666, 0.5265, 0.9188], ["O", 0.3811, 0.897, 0.7622], ["Mg", 0.4942, 0.6807, 0.5902], ["O", 0.6071, 0.9952, 0.8494], ["Mg", 0.4985, 0.1637, 0.5903], ["O", 0.4987, 0.4975, 0.9631], ["Sr", 0.2364, 0.3675, 0.9472], ["Sr", 0.3882, 0.2882, 0.6998], ["O", 0.441, 0.2017, 0.9173], ["Sr", 0.0707, 0.5757, 0.8267], ["Sr", 0.1347, 0.2149, 0.7737], ["O", 0.0975, 0.4511, 0.645], ["O", 0.6546, 0.3068, 0.9647], ["O", 0.8903, 0.4495, 0.691], ["Sr", 0.3624, 0.1958, 0.832], ["O", 0.9702, 0.5286, 0.9618], ["O", 0.8341, 0.0895, 0.7738], ["Sr", 0.179, 0.0305, 0.9329], ["O", 0.6493, 0.6675, 0.7476], ["O", 0.6472, 0.3307, 0.5752], ["Mg", 0.2033, 0.4178, 0.714], ["O", 0.6676, 0.8421, 0.5779], ["Sr", 0.5242, 0.4261, 0.763], ["Mg", 0.9425, 0.3274, 0.6691], ["Sr", 0.7121, 0.0196, 0.611], ["O", 0.4896, 0.9929, 0.5794], ["O", 0.9457, 0.3734, 0.855], ["O", 0.6952, 0.3665, 0.7434], ["O", 0.444, 0.8758, 0.9154], ["O", 0.0844, 0.1747, 0.9185], ["Sr", 0.4087, 0.8053, 0.8705], ["O", 0.7095, 0.1137, 0.7172], ["Sr", 0.9222, 0.1362, 0.7264], ["O", 0.2143, 0.2122, 0.6386]]}, "structure_after_r2scan": {"lattice_angstrom": [[9.567, 5.524, 0.0], [-9.567, 5.524, 0.0], [0.0, 0.0, 51.864]], "sites_fractional": [["Ga", 0.0004, 0.5061, 0.5433], ["Ga", 0.1675, 0.8332, 0.5305], ["Ga", 0.9985, 0.9865, 0.5414], ["Ga", 0.1693, 0.3327, 0.5428], ["Ga", 0.3341, 0.668, 0.5406], ["Ga", 0.327, 0.1641, 0.5429], ["Ga", 0.5023, 0.5002, 0.5425], ["Ga", 0.6679, 0.8379, 0.5427], ["Ga", 0.5027, 0.9974, 0.5437], ["Ga", 0.662, 0.3294, 0.5415], ["Ga", 0.8329, 0.6638, 0.5325], ["Ga", 0.8376, 0.171, 0.5458], ["N", 0.1661, 0.6647, 0.5274], ["N", 0.3364, 0.001, 0.5286], ["N", 0.1612, 0.1608, 0.5292], ["N", 0.3351, 0.5004, 0.529], ["N", 0.5015, 0.8346, 0.5286], ["N", 0.4955, 0.3311, 0.529], ["N", 0.6686, 0.6704, 0.5283], ["N", 0.8371, 0.0027, 0.5304], ["N", 0.6687, 0.1639, 0.5299], ["N", 0.8315, 0.4958, 0.5282], ["N", 0.9993, 0.8285, 0.5248], ["N", 0.0019, 0.3383, 0.5307], ["Ga", 0.1666, 0.6627, 0.4899], ["Ga", 0.3386, 0.0048, 0.4905], ["Ga", 0.1663, 0.1667, 0.4918], ["Ga", 0.3331, 0.4991, 0.4917], ["Ga", 0.5005, 0.8344, 0.4915], ["Ga", 0.4993, 0.3335, 0.4917], ["Ga", 0.6636, 0.6673, 0.4905], ["Ga", 0.8335, 0.0015, 0.4924], ["Ga", 0.6679, 0.1656, 0.4923], ["Ga", 0.8331, 0.4964, 0.4903], ["Ga", 0.9992, 0.8349, 0.4879], ["Ga", 0.9998, 0.3326, 0.4927], ["N", 0.0, 0.5, 0.4786], ["N", 0.1667, 0.8333, 0.4786], ["N", 0.0, 0.0, 0.4786], ["N", 0.1667, 0.3333, 0.4786], ["N", 0.3333, 0.6667, 0.4786], ["N", 0.3333, 0.1667, 0.4786], ["N", 0.5, 0.5, 0.4786], ["N", 0.6667, 0.8333, 0.4786], ["N", 0.5, 0.0, 0.4786], ["N", 0.6667, 0.3333, 0.4786], ["N", 0.8333, 0.6667, 0.4786], ["N", 0.8333, 0.1667, 0.4786], ["Ga", 0.0, 0.5, 0.4408], ["Ga", 0.1667, 0.8333, 0.4408], ["Ga", 0.0, 0.0, 0.4408], ["Ga", 0.1667, 0.3333, 0.4408], ["Ga", 0.3333, 0.6667, 0.4408], ["Ga", 0.3333, 0.1667, 0.4408], ["Ga", 0.5, 0.5, 0.4408], ["Ga", 0.6667, 0.8333, 0.4408], ["Ga", 0.5, 0.0, 0.4408], ["Ga", 0.6667, 0.3333, 0.4408], ["Ga", 0.8333, 0.6667, 0.4408], ["Ga", 0.8333, 0.1667, 0.4408], ["N", 0.1667, 0.6667, 0.4285], ["N", 0.3333, 1.0, 0.4285], ["N", 0.1667, 0.1667, 0.4285], ["N", 0.3333, 0.5, 0.4285], ["N", 0.5, 0.8333, 0.4285], ["N", 0.5, 0.3333, 0.4285], ["N", 0.6667, 0.6667, 0.4285], ["N", 0.8333, 1.0, 0.4285], ["N", 0.6667, 0.1667, 0.4285], ["N", 0.8333, 0.5, 0.4285], ["N", 0.0, 0.8333, 0.4285], ["N", 1.0, 0.3333, 0.4285], ["Ga", 0.1667, 0.6667, 0.3908], ["Ga", 0.3333, 1.0, 0.3908], ["Ga", 0.1667, 0.1667, 0.3908], ["Ga", 0.3333, 0.5, 0.3908], ["Ga", 0.5, 0.8333, 0.3908], ["Ga", 0.5, 0.3333, 0.3908], ["Ga", 0.6667, 0.6667, 0.3908], ["Ga", 0.8333, 1.0, 0.3908], ["Ga", 0.6667, 0.1667, 0.3908], ["Ga", 0.8333, 0.5, 0.3908], ["Ga", 0.0, 0.8333, 0.3908], ["Ga", 1.0, 0.3333, 0.3908], ["N", 0.0, 0.5, 0.3784], ["N", 0.1667, 0.8333, 0.3784], ["N", 0.0, 0.0, 0.3784], ["N", 0.1667, 0.3333, 0.3784], ["N", 0.3333, 0.6667, 0.3784], ["N", 0.3333, 0.1667, 0.3784], ["N", 0.5, 0.5, 0.3784], ["N", 0.6667, 0.8333, 0.3784], ["N", 0.5, 0.0, 0.3784], ["N", 0.6667, 0.3333, 0.3784], ["N", 0.8333, 0.6667, 0.3784], ["N", 0.8333, 0.1667, 0.3784], ["Ga", 0.0, 0.5, 0.3407], ["Ga", 0.1667, 0.8333, 0.3407], ["Ga", 0.0, 0.0, 0.3407], ["Ga", 0.1667, 0.3333, 0.3407], ["Ga", 0.3333, 0.6667, 0.3407], ["Ga", 0.3333, 0.1667, 0.3407], ["Ga", 0.5, 0.5, 0.3407], ["Ga", 0.6667, 0.8333, 0.3407], ["Ga", 0.5, 0.0, 0.3407], ["Ga", 0.6667, 0.3333, 0.3407], ["Ga", 0.8333, 0.6667, 0.3407], ["Ga", 0.8333, 0.1667, 0.3407], ["N", 0.1667, 0.6667, 0.3283], ["N", 0.3333, 1.0, 0.3283], ["N", 0.1667, 0.1667, 0.3283], ["N", 0.3333, 0.5, 0.3283], ["N", 0.5, 0.8333, 0.3283], ["N", 0.5, 0.3333, 0.3283], ["N", 0.6667, 0.6667, 0.3283], ["N", 0.8333, 1.0, 0.3283], ["N", 0.6667, 0.1667, 0.3283], ["N", 0.8333, 0.5, 0.3283], ["N", 0.0, 0.8333, 0.3283], ["N", 1.0, 0.3333, 0.3283], ["H", 0.3333, 1.0, 0.3087], ["H", 0.1667, 0.1667, 0.3087], ["H", 0.3333, 0.5, 0.3087], ["H", 0.5, 0.8333, 0.3087], ["H", 0.6667, 0.6667, 0.3087], ["H", 0.6667, 0.1667, 0.3087], ["H", 0.8333, 0.5, 0.3087], ["H", 0.0, 0.8333, 0.3087], ["H", 1.0, 0.3333, 0.3087], ["Ga", 0.9999, 0.5089, 0.9964], ["Ga", 0.181, 0.8422, 0.9972], ["Ga", 0.9917, 0.9892, 0.9965], ["Ga", 0.1636, 0.3326, 0.008], ["Ga", 0.3271, 0.6593, 0.9977], ["Ga", 0.3337, 0.1775, 0.9981], ["Ga", 0.5042, 0.5006, 0.9973], ["Ga", 0.6668, 0.8465, 0.9966], ["Ga", 0.4986, 0.9991, 0.0072], ["Ga", 0.662, 0.3292, 0.9998], ["Ga", 0.8347, 0.6707, 0.007], ["Ga", 0.8444, 0.1728, 0.9997], ["N", 0.1666, 0.6694, 0.0111], ["N", 0.3371, 0.0119, 0.0129], ["N", 0.1578, 0.1601, 0.012], ["N", 0.3371, 0.4984, 0.0125], ["N", 0.4933, 0.8278, 0.0123], ["N", 0.502, 0.3373, 0.0127], ["N", 0.6674, 0.6758, 0.0111], ["N", 0.835, 0.0019, 0.0119], ["N", 0.6715, 0.1658, 0.0126], ["N", 0.8303, 0.4989, 0.0122], ["N", 0.0084, 0.8341, 0.0121], ["N", 0.003, 0.3465, 0.0135], ["Ga", 0.1662, 0.6668, 0.0487], ["Ga", 0.3317, 0.0015, 0.0504], ["Ga", 0.1652, 0.163, 0.05], ["Ga", 0.3362, 0.502, 0.0502], ["Ga", 0.4992, 0.8303, 0.0501], ["Ga", 0.4999, 0.3339, 0.0495], ["Ga", 0.6644, 0.6679, 0.0496], ["Ga", 0.8338, 0.9998, 0.0491], ["Ga", 0.6689, 0.168, 0.0505], ["Ga", 0.8335, 0.4982, 0.0501], ["Ga", 0.0037, 0.8359, 0.05], ["Ga", 0.9986, 0.3356, 0.0508], ["N", 0.0, 0.5, 0.0624], ["N", 0.1667, 0.8333, 0.0624], ["N", 0.0, 0.0, 0.0624], ["N", 0.1667, 0.3333, 0.0624], ["N", 0.3333, 0.6667, 0.0624], ["N", 0.3333, 0.1667, 0.0624], ["N", 0.5, 0.5, 0.0624], ["N", 0.6667, 0.8333, 0.0624], ["N", 0.5, 0.0, 0.0624], ["N", 0.6667, 0.3333, 0.0624], ["N", 0.8333, 0.6667, 0.0624], ["N", 0.8333, 0.1667, 0.0624], ["Ga", 0.0, 0.5, 0.1002], ["Ga", 0.1667, 0.8333, 0.1002], ["Ga", 0.0, 0.0, 0.1002], ["Ga", 0.1667, 0.3333, 0.1002], ["Ga", 0.3333, 0.6667, 0.1002], ["Ga", 0.3333, 0.1667, 0.1002], ["Ga", 0.5, 0.5, 0.1002], ["Ga", 0.6667, 0.8333, 0.1002], ["Ga", 0.5, 0.0, 0.1002], ["Ga", 0.6667, 0.3333, 0.1002], ["Ga", 0.8333, 0.6667, 0.1002], ["Ga", 0.8333, 0.1667, 0.1002], ["N", 0.1667, 0.6667, 0.1125], ["N", 0.3333, 1.0, 0.1125], ["N", 0.1667, 0.1667, 0.1125], ["N", 0.3333, 0.5, 0.1125], ["N", 0.5, 0.8333, 0.1125], ["N", 0.5, 0.3333, 0.1125], ["N", 0.6667, 0.6667, 0.1125], ["N", 0.8333, 1.0, 0.1125], ["N", 0.6667, 0.1667, 0.1125], ["N", 0.8333, 0.5, 0.1125], ["N", 0.0, 0.8333, 0.1125], ["N", 1.0, 0.3333, 0.1125], ["Ga", 0.1667, 0.6667, 0.1502], ["Ga", 0.3333, 1.0, 0.1502], ["Ga", 0.1667, 0.1667, 0.1502], ["Ga", 0.3333, 0.5, 0.1502], ["Ga", 0.5, 0.8333, 0.1502], ["Ga", 0.5, 0.3333, 0.1502], ["Ga", 0.6667, 0.6667, 0.1502], ["Ga", 0.8333, 1.0, 0.1502], ["Ga", 0.6667, 0.1667, 0.1502], ["Ga", 0.8333, 0.5, 0.1502], ["Ga", 0.0, 0.8333, 0.1502], ["Ga", 1.0, 0.3333, 0.1502], ["N", 0.0, 0.5, 0.1626], ["N", 0.1667, 0.8333, 0.1626], ["N", 0.0, 0.0, 0.1626], ["N", 0.1667, 0.3333, 0.1626], ["N", 0.3333, 0.6667, 0.1626], ["N", 0.3333, 0.1667, 0.1626], ["N", 0.5, 0.5, 0.1626], ["N", 0.6667, 0.8333, 0.1626], ["N", 0.5, 0.0, 0.1626], ["N", 0.6667, 0.3333, 0.1626], ["N", 0.8333, 0.6667, 0.1626], ["N", 0.8333, 0.1667, 0.1626], ["Ga", 0.0, 0.5, 0.2003], ["Ga", 0.1667, 0.8333, 0.2003], ["Ga", 0.0, 0.0, 0.2003], ["Ga", 0.1667, 0.3333, 0.2003], ["Ga", 0.3333, 0.6667, 0.2003], ["Ga", 0.3333, 0.1667, 0.2003], ["Ga", 0.5, 0.5, 0.2003], ["Ga", 0.6667, 0.8333, 0.2003], ["Ga", 0.5, 0.0, 0.2003], ["Ga", 0.6667, 0.3333, 0.2003], ["Ga", 0.8333, 0.6667, 0.2003], ["Ga", 0.8333, 0.1667, 0.2003], ["N", 0.1667, 0.6667, 0.2126], ["N", 0.3333, 1.0, 0.2126], ["N", 0.1667, 0.1667, 0.2126], ["N", 0.3333, 0.5, 0.2126], ["N", 0.5, 0.8333, 0.2126], ["N", 0.5, 0.3333, 0.2126], ["N", 0.6667, 0.6667, 0.2126], ["N", 0.8333, 1.0, 0.2126], ["N", 0.6667, 0.1667, 0.2126], ["N", 0.8333, 0.5, 0.2126], ["N", 0.0, 0.8333, 0.2126], ["N", 1.0, 0.3333, 0.2126], ["H", 0.3333, 1.0, 0.2323], ["H", 0.1667, 0.1667, 0.2323], ["H", 0.3333, 0.5, 0.2323], ["H", 0.5, 0.8333, 0.2323], ["H", 0.6667, 0.6667, 0.2323], ["H", 0.6667, 0.1667, 0.2323], ["H", 0.8333, 0.5, 0.2323], ["H", 0.0, 0.8333, 0.2323], ["H", 1.0, 0.3333, 0.2323], ["O", 0.3245, 0.6837, 0.5754], ["Sr", 0.7914, 0.7242, 0.5957], ["O", 0.2905, 0.9392, 0.8527], ["O", 0.2477, 0.8814, 0.9646], ["O", 0.2964, 0.4466, 0.6808], ["O", 0.1012, 0.3732, 0.7941], ["Sr", 0.7926, 0.3975, 0.8847], ["O", 0.008, 0.5568, 0.5773], ["O", 0.4183, 0.5989, 0.624], ["O", 0.579, 0.4884, 0.6876], ["O", 0.8597, 0.7853, 0.6847], ["O", 0.0417, 0.7189, 0.7187], ["O", 0.2277, 0.6058, 0.7136], ["Sr", 0.8576, 0.0549, 0.9353], ["Sr", 0.4676, 0.626, 0.7102], ["Sr", 0.448, 0.3592, 0.8887], ["O", 0.4882, 0.8332, 0.6816], ["O", 0.8515, 0.1807, 0.5814], ["Sr", 0.3157, 0.8558, 0.7141], ["O", 0.5011, 0.1536, 0.6871], ["O", 0.959, 0.9302, 0.9633], ["Sr", 0.1976, 0.7017, 0.9337], ["Sr", 0.0533, 0.811, 0.8677], ["O", 0.0462, 0.7765, 0.9129], ["Sr", 0.7628, 0.5879, 0.7182], ["Sr", 0.297, 0.4378, 0.8222], ["Sr", 0.6551, 0.6791, 0.655], ["Sr", 0.3824, 0.8702, 0.8179], ["Sr", 0.1617, 0.4946, 0.6014], ["O", 0.02, 0.6019, 0.7833], ["O", 0.8188, 0.8997, 0.6269], ["Sr", 0.8678, 0.3587, 0.7715], ["Mg", 0.0196, 0.5318, 0.7151], ["O", 0.4794, 0.4086, 0.8063], ["Mg", 0.6009, 0.0383, 0.6807], ["O", 0.7867, 0.5688, 0.6317], ["O", 0.2001, 0.7978, 0.6355], ["Sr", 0.6412, 0.3508, 0.658], ["O", 0.1683, 0.0088, 0.6889], ["Mg", 0.1526, 0.329, 0.6576], ["O", 0.6698, 0.2264, 0.8016], ["Sr", 0.7771, 0.1271, 0.8267], ["O", 0.7572, 0.2074, 0.9191], ["Mg", 0.8284, 0.3274, 0.9493], ["Sr", 0.3003, 0.6539, 0.6577], ["O", 0.2606, 0.2804, 0.856], ["Sr", 0.582, 0.0773, 0.7626], ["Sr", 0.2257, 0.8366, 0.5905], ["O", 0.3033, 0.609, 0.9642], ["Sr", 0.8552, 0.6634, 0.9409], ["O", 0.184, 0.0497, 0.7934], ["Sr", 0.5034, 0.6858, 0.9362], ["Sr", 0.3814, 0.3502, 0.6074], ["O", 0.4866, 0.2165, 0.625], ["Sr", 0.9676, 0.0137, 0.6636], ["Sr", 0.7711, 0.8392, 0.7703], ["O", 0.185, 0.3291, 0.5776], ["O", 0.9674, 0.9407, 0.7428], ["O", 0.9929, 0.9093, 0.5733], ["Mg", 0.016, 0.8788, 0.7107], ["Sr", 0.0261, 0.1052, 0.5983], ["O", 0.3232, 0.5113, 0.9055], ["O", 0.8961, 0.5902, 0.8513], ["Sr", 0.8276, 0.3908, 0.606], ["Sr", 0.5273, 0.0494, 0.9419], ["O", 0.007, 0.3725, 0.7351], ["Mg", 0.6728, 0.2647, 0.7112], ["O", 0.3163, 0.1394, 0.5775], ["O", 0.9043, 0.2226, 0.9671], ["O", 0.5293, 0.5339, 0.5766], ["O", 0.2874, 0.6423, 0.8336], ["Sr", 0.5001, 0.0625, 0.8795], ["Sr", 0.2056, 0.5714, 0.7641], ["O", 0.7322, 0.16, 0.6524], ["O", 0.0135, 0.2312, 0.6861], ["Sr", 0.9783, 0.6713, 0.6612], ["Sr", 0.1032, 0.3077, 0.8819], ["Sr", 0.3076, 0.0406, 0.6515], ["O", 0.3261, 0.2212, 0.965], ["O", 0.6467, 0.8878, 0.9635], ["O", 0.2803, 0.3507, 0.7365], ["O", 0.5729, 0.2875, 0.8605], ["Sr", 0.1144, 0.8418, 0.7686], ["Mg", 0.5334, 0.3453, 0.9439], ["Sr", 0.6853, 0.4264, 0.8243], ["O", 0.6668, 0.4873, 0.9171], ["O", 0.3483, 0.8592, 0.7623], ["Mg", 0.4812, 0.6709, 0.5896], ["O", 0.5729, 0.9366, 0.8473], ["Mg", 0.4943, 0.1678, 0.5901], ["O", 0.5266, 0.5108, 0.9627], ["Sr", 0.233, 0.367, 0.9457], ["Sr", 0.3507, 0.2665, 0.6983], ["O", 0.4324, 0.1765, 0.9181], ["Sr", 0.0387, 0.5173, 0.8271], ["Sr", 0.1015, 0.1802, 0.7711], ["O", 0.0516, 0.4278, 0.6437], ["O", 0.6517, 0.2957, 0.9654], ["O", 0.8504, 0.4264, 0.6906], ["Sr", 0.3403, 0.1606, 0.829], ["O", 0.9674, 0.5234, 0.9617], ["O", 0.798, 0.0647, 0.7729], ["Sr", 0.1829, 0.0254, 0.934], ["O", 0.617, 0.6432, 0.7464], ["O", 0.6554, 0.3289, 0.576], ["Mg", 0.1639, 0.3933, 0.7114], ["O", 0.6562, 0.8308, 0.5777], ["Sr", 0.4945, 0.4042, 0.7617], ["Mg", 0.9025, 0.305, 0.6689], ["Sr", 0.6776, 0.0036, 0.6107], ["O", 0.4849, 0.9954, 0.5791], ["O", 0.9226, 0.3141, 0.8559], ["O", 0.6627, 0.3443, 0.7433], ["O", 0.4352, 0.8513, 0.9131], ["O", 0.0891, 0.1753, 0.919], ["Sr", 0.4106, 0.7303, 0.8729], ["O", 0.668, 0.0886, 0.7172], ["Sr", 0.8829, 0.1148, 0.726], ["O", 0.1702, 0.1909, 0.6369]]}, "definitions": "The barrier for holes is the channel's valence edge less the insulator's, and that for electrons is the insulator's conduction edge less the channel's. By our own rule, the glass's valence edge passes over one filled level for every 20 anions, which in oxides usually puts it 0.2 to 0.7 eV under the highest, and with nitrogen can put it further. Its conduction edge passes over up to as many empty levels that are spread over fewer than ten atoms.", "run_times": ["r²SCAN and HSE06 on the channel's crystal (4 atoms): 11 s on 16 vCPUs (Intel Xeon).", "melt, quench and vibrations of the glass with PET-MAD, 6 runs (110 atoms): 1,701 to 2,383 s each on 4 vCPUs (AMD EPYC).", "r²SCAN relaxation of the glass in the DFT code, 6 runs (110 atoms): 141 to 866 s each on 16 vCPUs (AMD EPYC, Intel Xeon).", "levels of the glass in the DFT code, once with HSE06 and twice with dielectric-dependent PBE0, 6 runs (110 atoms): 374 to 1,524 s each on 16 vCPUs (AMD EPYC, Intel Xeon).", "melt and quench of the insulator on the channel with PET-MAD, 10 runs (287 atoms): 663 to 1,899 s each on 16 vCPUs (AMD EPYC, Intel Xeon).", "r²SCAN relaxation of the stack in the DFT code, 10 runs (377 atoms): 468 to 1,275 s each on 16 vCPUs (AMD EPYC, Intel Xeon)."]}